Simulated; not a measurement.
{"material": "amorphous SiO₂/largely crystalline HfO₂ with an oxide layer of 75% Nb and 25% Ta", "family": "dipole layers between amorphous silica and largely crystalline hafnia", "design": {"dopant": "Ta", "codopant": "Nb", "share": 75}, "added_cations_1e14_per_cm2": {"Nb": 5.44, "Ta": 1.81}, "method": "Learned potentials made this structure. NEP89 quenched the two films, and PET-MAD relaxed them, and then, with every mass set to 25 u, melted the middle of the stack at 5000 K, held it at 3200 K for 4.5 ps, cooled it to 1400 K in 9 ps and then to 100 K, and relaxed it. r²SCAN at 500 eV (PAW, Γ point, dipole correction) then relaxed it for up to 12 steps, towards 0.12 eV/Å. Atoms tagged 0 stayed where the potentials put them, and those tagged 2 moved as one body. The undoped stacks' and crystalline oxides' values were calculated beforehand in the DFT code, with the same PAW files. A threshold shift is the vacuum step of a blank, which is the same stack with a layer of HfO₂, less this stack's.", "check_against_measurements": "This method missed its check: for six elements, differences between mean shifts were 0.32 V off, where 0.25 was allowed and predicting no change gives 0.44. That supports a large change's direction, and not its size. The other quantities are unchecked. No measured shift was compared for Nb.", "limits": "There is no silicon channel, gate metal or fixed charge, and the layer was put at the interface by hand. The potentials have no explicit long-range electrostatics. PET-MAD's energies favour large dipoles more than r²SCAN's do, so it probably exaggerates differences between layers. The slab's free faces can set its gap. The melt's height is fixed by an assumed volume for each oxide, which the added thickness mostly repeats.", "note": "This is one small glass. Its step scatters from glass to glass by 0.6 to 1.2 V, depending on the layer, so only the mean of many is a prediction. A state's shares are as the DFT code divides it among the atoms, and another division would give other shares.", "zero_of_the_shifts": "The blank only adds HfO₂ to HfO₂, which should shift nothing, yet its vacuum step lies 0.26 ± 0.05 V from that of the stack with no layer, for an unknown cause. So the zero of these shifts is unsure by about that much, and those from the blank were mostly more negative than the measured ones.", "threshold_shift_of_all_cells_V": {"mean": -0.292, "standard_error": 0.065, "cells": 128, "mean_from_the_stack_with_no_layer": -0.027}, "r2SCAN": {"vacuum_step_hafnia_less_silica_eV": -0.739, "slab_gap_eV": 2.69, "highest_filled_state_shares": {"O": 0.96, "Si": 0.0, "Hf": 0.04, "Nb": 0.0, "Ta": 0.0}, "lowest_empty_state_shares": {"O": 0.35, "Si": 0.01, "Hf": 0.03, "Nb": 0.51, "Ta": 0.1}, "threshold_shift_V": -0.406, "largest_force_left_eV_per_angstrom": 0.097, "dopants": {"Nb": {"effective_coordination_number": 4.52, "oxygen_bond_angstrom": 1.913, "share_of_its_oxygens_on_Si": 0.41, "share_of_its_oxygens_on_Hf": 0.55}, "Ta": {"effective_coordination_number": 4.97, "oxygen_bond_angstrom": 1.939, "share_of_its_oxygens_on_Si": 0.2, "share_of_its_oxygens_on_Hf": 0.5}}, "Si_O_Si_bridges": 40, "oxygens_on_one_Si": 17, "O_O_bonds": 0}, "structure_from_the_learned_potentials": {"cell_angstrom": [10.5, 10.5, 30.0], "elements": "O O O O O O O O O Si O O Si Si O Si Si Si O O O O O O O Si O O O O O Si O O O O O O O O O O Si Si Si O Si O O O Si O O O Si Si O O Si Si Si O Si O Si Si O O Si O Si Si O Hf O O Hf Hf Hf O O Hf Hf O O O O Hf O O O O Hf Hf Hf Hf Hf O O O O Hf Hf O O O Hf O Hf O O O Hf Hf O O Hf O O Hf O Hf O O O Hf Hf O O O O O O Hf O O O O O O O O O O O O O O O O Nb Nb Nb O Ta O O Nb O O O Ta O O Nb O O O O O Nb O", "tags": "0110111011010100010100100010011100100001110011011111110100010000010011112111221212211112112211111122211222221222112122222212122111112212221211111111111111111111111111111111", "positions_angstrom": [[2.528, 2.356, 7.941], [3.478, 8.986, 10.196], [1.35, 2.088, 10.222], [9.384, 2.866, 5.668], [2.773, 0.321, 11.847], [7.872, 0.806, 12.693], [8.25, 9.038, 19.644], [5.701, 1.542, 8.326], [3.939, 2.147, 10.348], [2.149, 8.104, 10.018], [9.777, 0.232, 5.938], [2.238, 6.975, 11.198], [1.121, 2.605, 8.715], [9.403, 0.747, 12.28], [4.651, 5.591, 5.398], [5.046, 5.304, 8.553], [5.757, 1.38, 6.714], [9.884, 9.378, 9.93], [10.267, 6.33, 7.754], [10.124, 2.188, 12.375], [6.161, 8.542, 8.056], [0.676, 4.146, 8.558], [2.696, 6.721, 13.875], [8.3, 8.687, 6.386], [2.06, 7.514, 8.539], [2.782, 2.344, 6.322], [6.479, 5.529, 14.419], [6.246, 7.569, 5.613], [6.214, 5.723, 7.521], [9.479, 0.177, 10.785], [0.966, 9.181, 10.148], [6.423, 1.422, 12.458], [2.756, 3.814, 5.634], [6.211, 10.37, 6.239], [6.394, 2.142, 10.993], [10.495, 1.789, 7.874], [9.468, 9.701, 8.392], [2.093, 6.323, 6.229], [4.251, 1.66, 6.1], [10.114, 10.292, 13.397], [2.314, 2.513, 12.651], [3.97, 5.232, 12.568], [6.706, 8.83, 6.559], [8.045, 3.649, 6.255], [2.52, 5.928, 12.4], [0.493, 1.007, 17.274], [3.29, 5.213, 6.217], [7.279, 6.812, 9.633], [7.839, 0.663, 18.12], [4.781, 6.651, 9.431], [9.765, 8.898, 14.201], [5.527, 4.004, 9.382], [5.323, 0.225, 12.406], [8.077, 6.105, 12.047], [1.117, 7.121, 7.268], [5.488, 1.445, 15.298], [1.428, 1.684, 5.674], [7.371, 4.934, 5.426], [9.78, 4.975, 8.52], [2.621, 1.814, 11.194], [6.162, 5.963, 5.916], [6.855, 2.518, 6.278], [9.676, 9.382, 6.822], [8.59, 4.231, 7.695], [10.389, 1.69, 6.242], [5.997, 7.766, 9.454], [3.717, 4.89, 7.747], [0.492, 8.458, 6.576], [2.054, 8.178, 14.51], [9.388, 5.372, 10.014], [5.404, 2.425, 9.706], [8.515, 6.604, 10.611], [3.403, 9.183, 24.602], [7.276, 2.929, 17.706], [0.052, 4.567, 17.55], [9.467, 6.318, 15.732], [1.654, 2.782, 24.171], [1.654, 8.031, 24.169], [8.33, 6.059, 13.96], [6.906, 6.742, 24.538], [10.46, 0.183, 20.772], [3.403, 5.367, 23.071], [5.154, 8.03, 24.17], [6.306, 2.607, 19.373], [5.094, 0.071, 18.739], [4.911, 7.385, 15.55], [2.046, 6.043, 18.44], [10.408, 0.118, 23.07], [10.156, 5.647, 20.917], [3.387, 5.433, 20.912], [10.402, 3.933, 24.595], [5.153, 9.498, 22.782], [1.782, 9.66, 20.405], [5.106, 1.269, 20.311], [8.739, 7.352, 20.547], [5.641, 6.278, 17.224], [3.155, 4.063, 19.139], [9.048, 2.839, 19.392], [10.405, 6.743, 24.538], [3.405, 1.493, 24.544], [1.655, 4.246, 22.78], [6.441, 9.753, 17.675], [2.42, 0.722, 13.895], [8.656, 9.501, 22.778], [1.656, 1.52, 22.59], [8.657, 6.772, 22.584], [8.654, 2.78, 24.164], [10.405, 9.185, 24.595], [8.588, 0.555, 20.017], [6.901, 3.931, 24.591], [5.151, 1.518, 22.584], [6.905, 1.491, 24.535], [4.954, 6.821, 20.304], [1.642, 6.531, 20.463], [5.154, 6.769, 22.586], [1.218, 4.039, 19.899], [5.152, 2.781, 24.165], [8.653, 4.25, 22.776], [8.66, 1.522, 22.582], [10.404, 5.366, 23.069], [1.657, 6.768, 22.586], [6.904, 0.115, 23.069], [10.428, 8.387, 18.008], [3.404, 3.934, 24.597], [4.761, 5.374, 18.845], [6.903, 5.367, 23.069], [3.404, 0.116, 23.075], [7.312, 7.865, 16.892], [5.157, 7.732, 12.798], [3.636, 2.556, 20.097], [2.108, 9.748, 18.44], [3.411, 0.088, 21.008], [1.657, 9.495, 22.778], [8.655, 8.033, 24.166], [6.9, 0.373, 20.995], [3.404, 6.742, 24.541], [10.404, 1.492, 24.541], [5.152, 4.248, 22.775], [5.511, 7.805, 18.596], [6.905, 9.183, 24.595], [1.241, 4.949, 12.418], [2.216, 3.426, 17.419], [0.912, 1.991, 14.768], [0.369, 8.069, 20.59], [1.803, 9.774, 15.337], [5.886, 8.832, 10.659], [6.072, 2.106, 13.881], [1.144, 4.403, 15.241], [6.91, 6.415, 20.765], [3.076, 7.944, 20.421], [4.871, 6.398, 13.994], [10.009, 4.41, 19.339], [0.493, 3.528, 13.422], [9.281, 8.031, 10.588], [0.443, 2.801, 16.523], [9.113, 2.758, 16.519], [8.467, 8.067, 13.818], [2.024, 5.554, 16.591], [7.055, 4.913, 17.361], [0.58, 8.012, 13.824], [9.409, 4.343, 13.768], [0.907, 9.703, 17.038], [3.069, 9.133, 13.513], [3.894, 1.28, 14.951], [4.384, 9.257, 11.837], [3.808, 5.351, 16.303], [9.734, 9.134, 15.83], [5.843, 2.517, 16.438], [9.032, 6.276, 18.79], [1.857, 7.461, 16.058], [9.072, 7.361, 17.144], [6.034, 0.011, 15.872]]}, "structure_after_r2SCAN": {"cell_angstrom": [10.5, 10.5, 30.0], "elements": "O O O O O O O O O Si O O Si Si O Si Si Si O O O O O O O Si O O O O O Si O O O O O O O O O O Si Si Si O Si O O O Si O O O Si Si O O Si Si Si O Si O Si Si O O Si O Si Si O Hf O O Hf Hf Hf O O Hf Hf O O O O Hf O O O O Hf Hf Hf Hf Hf O O O O Hf Hf O O O Hf O Hf O O O Hf Hf O O Hf O O Hf O Hf O O O Hf Hf O O O O O O Hf O O O O O O O O O O O O O O O O Nb Nb Nb O Ta O O Nb O O O Ta O O Nb O O O O O Nb O", "tags": "0110111011010100010100100010011100100001110011011111110100010000010011112111221212211112112211111122211222221222112122222212122111112212221211111111111111111111111111111111", "positions_angstrom": [[2.528, 2.356, 7.941], [3.49, 9.081, 10.125], [1.339, 2.089, 10.213], [9.384, 2.866, 5.668], [2.805, 0.404, 11.835], [7.874, 0.89, 12.704], [7.994, 9.438, 19.506], [5.701, 1.542, 8.326], [3.932, 2.221, 10.324], [2.156, 8.197, 9.983], [9.777, 0.232, 5.938], [2.251, 7.132, 11.223], [1.121, 2.605, 8.715], [9.385, 0.854, 12.221], [4.651, 5.591, 5.398], [5.046, 5.304, 8.553], [5.757, 1.38, 6.714], [9.889, 9.421, 9.928], [10.267, 6.33, 7.754], [10.081, 2.308, 12.287], [6.161, 8.542, 8.056], [0.676, 4.146, 8.558], [2.604, 6.821, 13.896], [8.3, 8.687, 6.386], [2.06, 7.514, 8.539], [2.782, 2.344, 6.322], [6.429, 5.609, 14.312], [6.246, 7.569, 5.613], [6.214, 5.723, 7.521], [9.432, 0.228, 10.746], [0.982, 9.283, 10.101], [6.413, 1.455, 12.446], [2.756, 3.814, 5.634], [6.211, 10.37, 6.239], [6.39, 2.136, 10.966], [10.495, 1.789, 7.874], [9.468, 9.701, 8.392], [2.093, 6.323, 6.229], [4.251, 1.66, 6.1], [10.134, 10.411, 13.313], [2.276, 2.616, 12.604], [3.854, 5.297, 12.571], [6.706, 8.83, 6.559], [8.045, 3.649, 6.255], [2.434, 6.05, 12.416], [0.325, 1.233, 17.188], [3.29, 5.213, 6.217], [7.327, 6.876, 9.591], [7.73, 1.093, 18.09], [4.808, 6.645, 9.452], [9.718, 9.02, 14.099], [5.554, 4.014, 9.372], [5.367, 0.207, 12.413], [8.058, 6.161, 12.004], [1.117, 7.121, 7.268], [5.436, 1.598, 15.272], [1.428, 1.684, 5.674], [7.371, 4.934, 5.426], [9.78, 4.975, 8.52], [2.622, 1.886, 11.178], [6.162, 5.963, 5.916], [6.855, 2.518, 6.278], [9.676, 9.382, 6.822], [8.59, 4.231, 7.695], [10.389, 1.69, 6.242], [6.008, 7.779, 9.459], [3.717, 4.89, 7.747], [0.492, 8.458, 6.576], [1.991, 8.332, 14.476], [9.391, 5.384, 10.009], [5.408, 2.44, 9.69], [8.545, 6.645, 10.583], [3.213, 9.628, 24.526], [7.129, 3.229, 17.618], [-0.071, 4.856, 17.504], [9.37, 6.513, 15.685], [1.464, 3.227, 24.095], [1.465, 8.476, 24.093], [8.276, 6.164, 13.914], [6.716, 7.187, 24.462], [10.285, 0.585, 20.69], [3.213, 5.812, 22.995], [4.964, 8.476, 24.094], [6.116, 2.99, 19.27], [4.984, 0.424, 18.69], [4.83, 7.493, 15.464], [1.885, 6.37, 18.373], [10.218, 0.563, 22.994], [9.962, 6.054, 20.845], [3.196, 5.846, 20.85], [10.212, 4.378, 24.519], [4.963, 9.943, 22.706], [1.608, 10.046, 20.348], [4.942, 1.653, 20.242], [8.558, 7.758, 20.451], [5.509, 6.595, 17.22], [3.009, 4.431, 19.132], [8.889, 3.202, 19.377], [10.215, 7.188, 24.462], [3.216, 1.938, 24.468], [1.465, 4.692, 22.704], [6.4, 10.044, 17.786], [2.371, 0.848, 13.868], [8.467, 9.947, 22.702], [1.467, 1.965, 22.514], [8.468, 7.218, 22.508], [8.464, 3.225, 24.088], [10.215, 9.63, 24.519], [8.431, 1.027, 19.988], [6.712, 4.376, 24.515], [4.961, 1.964, 22.508], [6.716, 1.937, 24.459], [4.77, 7.222, 20.259], [1.451, 6.918, 20.393], [4.964, 7.215, 22.51], [1.057, 4.467, 19.886], [4.963, 3.226, 24.089], [8.464, 4.695, 22.7], [8.47, 1.967, 22.506], [10.214, 5.812, 22.993], [1.467, 7.214, 22.51], [6.715, 0.56, 22.993], [10.254, 8.695, 17.955], [3.214, 4.379, 24.521], [4.62, 5.744, 18.847], [6.714, 5.812, 22.993], [3.214, 0.561, 22.999], [7.183, 8.138, 16.841], [5.051, 7.752, 12.727], [3.496, 2.99, 20.163], [1.974, 10.039, 18.374], [3.225, 0.497, 20.921], [1.467, 9.94, 22.702], [8.466, 8.478, 24.09], [6.724, 0.784, 20.927], [3.214, 7.187, 24.465], [10.215, 1.937, 24.465], [4.962, 4.693, 22.699], [5.372, 8.169, 18.559], [6.715, 9.628, 24.519], [1.152, 5.084, 12.376], [2.039, 3.676, 17.453], [0.85, 2.178, 14.732], [0.173, 8.466, 20.512], [1.692, 9.958, 15.266], [5.882, 8.857, 10.652], [6.011, 2.188, 13.819], [1.046, 4.577, 15.199], [6.739, 6.824, 20.709], [2.886, 8.336, 20.359], [4.799, 6.432, 13.958], [9.846, 4.783, 19.283], [0.423, 3.637, 13.377], [9.35, 8.049, 10.589], [0.339, 3.052, 16.495], [9.013, 3.066, 16.474], [8.427, 8.181, 13.701], [1.88, 5.792, 16.548], [6.903, 5.225, 17.287], [0.535, 8.127, 13.757], [9.34, 4.436, 13.744], [0.79, 9.937, 16.976], [3.041, 9.244, 13.515], [3.844, 1.392, 14.918], [4.36, 9.308, 11.803], [3.662, 5.541, 16.358], [9.637, 9.296, 15.718], [5.736, 2.772, 16.325], [8.87, 6.616, 18.72], [1.766, 7.702, 16.039], [8.94, 7.645, 17.028], [6.02, 0.222, 15.91]]}, "run_times": ["melt and quench of 2 cells with the learned potential PET-MAD, 64 runs (172 atoms): 2,526 to 6,703 s each on 4 vCPUs (AMD EPYC, Intel Xeon).", "r²SCAN relaxation, 128 runs (172 atoms): 105 to 1,336 s each on 16 vCPUs (AMD EPYC, Intel Xeon).", "HSE06 single point, 4 runs (172 atoms): 536 to 884 s each on 16 vCPUs (AMD EPYC)."]}